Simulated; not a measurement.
{"defect": "interstitial H", "place": "4.7 Å into the amorphous SiO₂ from interface 1, amorphous Al₂O₃ under amorphous SiO₂", "stack": "amorphous Al₂O₃ on amorphous SiO₂", "series": ["interstitial H in a stack of amorphous Al₂O₃ on amorphous SiO₂, by its depth at interface 1, amorphous Al₂O₃ under amorphous SiO₂"], "model": "The clean cell has 235 atoms and is 11.0 × 11.0 Å in the plane. It repeats 11 Å of amorphous Al₂O₃ and 13 Å of amorphous SiO₂, with no vacuum. The periodic stack has 11 Å of amorphous Al₂O₃ and 13 Å of amorphous SiO₂, with two abrupt interfaces and no hydrogen. Both glasses were melted and quenched together, with walls to keep their cations from mixing, on the learned potential NEP89, and then annealed on the learned potential PET-MAD, while a restraint kept the layers from polarising along the normal. This one was chosen from 8 that r²SCAN relaxed, by their energies, gaps, built-in fields and odd coordinations. r²SCAN aged it by keeping whichever of 140 local disturbances lowered it, and relaxed its atoms and its period at a fixed area. It is one model of many possible local structures.", "method": "Plane-wave PAW DFT in our DFT code, with waves that fade out about a cutoff of 510 eV and end at 561, the one k-point (¼, ¼, ¼) and 0.01 eV of Gaussian smearing. The meta-GGA r²SCAN and the screened hybrid HSE06 each relaxed all the atoms, at a fixed lattice. The learned potential PET-MAD, which knows no charge, relaxed 72 starts near this site and proposed 25 forms. Rough neutral single points, and then the relaxed states' orbitals, suggested which charges could be stable with the Fermi level between about -0.5 and 7.0 eV on HSE06's scale below. No charge past ±4 was tried, nor past ±2 in a cell that differs from the clean one only by an O atom or an added H. r²SCAN relaxed the likeliest forms, and some that were built by rule, with the charge +1, 0 or −1. In each charge that it held, it also relaxed any new form among the lowest two that another learned potential found from those forms and 32 or more distortions. That search had two rounds, whose starts and forms are counted together, repeats included. The second had more and other distortions, and handed up to twice as many forms to r²SCAN. HSE06 relaxed the lowest of them and further starts, with the charge +1, 0 or −1. Each charge's lowest state was then solved again, in every functional, with a free spin and a search for lower electronic states. A charge counts only if it stays at the defect. Its periodic images are removed by this study's own solution of Komsa and Pasquarello's model, with a Gaussian charge and a fitted dipole between layers of calculated permittivity, lined up at the far atoms. As a check, HSE06 relaxed each state again in a cell of twice the area, without that search. A layer's band edges are calculated apart, in the same functional on a k-mesh, and lined up by the potential at its inner atoms. They are the bulk material's, and lack a thin layer's confinement, though a monolayer's are those of the lone sheet. A crystal's have r²SCAN's shift from spin–orbit coupling, which nothing else has, and a glass's lie in the tails of its bands. No energy has vibrations or temperature.", "known_errors": "Against 10 measured levels of dangling bonds at Si and SiC under SiO₂, HSE06 was 0.58 eV off on average (28% of the gap). That failed our check, as it did no better between like cases than predicting no change. On Si its +1/0 levels were on average 0.31 eV too low (28%), and its 0/−1 levels 0.13 eV too high (12%). On SiC those of a C adatom over a second-layer C, which may not be the measured centre, were 2.01 eV too high (62%). Against 46 measured levels of main-group defects in bulk crystals, placed in the middle of such stacks' channels, HSE06 gave a value for 43, and was 0.13 eV off on average (7% of the gap). That missed our marks, but beat predicting no change between like cases. Against 24 measured levels of transition metals placed likewise, HSE06 was 0.18 eV off on average (13% of the gap). That passed our check. Against 9 measured levels in insulators, which are less surely assigned, HSE06 gave a value for 7, and was 0.54 eV off on average (8% of the insulator's calculated gap), mostly too low. That missed our marks, but beat predicting no change between like cases. Against 36 measured valence offsets at insulators, HSE06 was 0.73 eV off on average (36% of their size), mostly too low. That missed our marks, but beat predicting no change between like cases. HSE06's isotropic hyperfine couplings were a median of 22% from 9 measured ones. That missed our marks, but beat predicting no change between like cases. A 4×4 k-mesh moved r²SCAN's formation energies of seven defects by up to 0.03 eV (about 1%) in a stack on Si that is 12 Å wide, and a Si vacancy's by 0.18 eV (about 5%) in one of 11 Å. The search for forms had one round unless the method says two, and it can miss a lower one, above all in a glass. After one round, a harder search put some charge over 0.1 eV lower in r²SCAN in 18 of 70 random defects, by 0.55 eV on average (19% of those formation energies) and up to 1.3. After two, a third round did so in 8 of 50 others, by 0.47 eV on average (23% of those formation energies) and up to 1.0. A state with fewer than two unpaired electrons had our DFT code's light search for lower electronic states, and its standard one lowered none of 180 such states. In 139 defects, VASP's r²SCAN levels on the same structures differed by 0.02 eV on average (0.8% of the first layer's HSE06 gap).", "notes": ["In HSE06 these atoms have left their sites in the clean stack, by up to 2.2 Å: in charge +1, O206. The energies and levels of such a charge include that rearrangement.", "In HSE06's charge 0 the H is no atom or hydride, but still a proton on an anion, and each electron beyond charge +1 lies on the stack's own atoms beside it.", "A cell of twice the area moves HSE06's energy of charge 0 by -0.46 eV and −1 by -0.33 eV, so the values aren't converged to better than that.", "The defect may have further levels in its own layer's wider gap, since a charge whose orbital lies in the bands of amorphous Al₂O₃ can't be kept on it here."], "conventions": "Edges, levels and orbitals count from each functional's own valence edge of amorphous Al₂O₃, where that layer comes nearest to the defect. A formation energy has the Fermi level there, and exchanges atoms with H₂ molecules. Atoms keep their numbers in the clean stack. The near atoms' places count from the defect's centre, with z across the layers. Each is at its periodic image nearest that, so a bond may cross the cell's edge. An IAO charge is an atom's charge in our DFT code's intrinsic atomic orbitals. A distortion includes any shift of whole layers against each other, which so small a cell can exaggerate.", "band_edges_eV": {"HSE06": {"amorphous Al₂O₃": {"valence": 0.0, "conduction": 5.44}, "amorphous SiO₂": {"valence": -0.52, "conduction": 6.96}}, "HISS": {"amorphous Al₂O₃": {"valence": 0.0, "conduction": 6.51}, "amorphous SiO₂": {"valence": -0.53, "conduction": 8.01}}, "TASK": {"amorphous Al₂O₃": {"valence": 0.0, "conduction": 6.12}, "amorphous SiO₂": {"valence": -0.56, "conduction": 7.94}}, "r²SCAN": {"amorphous Al₂O₃": {"valence": 0.0, "conduction": 4.37}, "amorphous SiO₂": {"valence": -0.51, "conduction": 5.86}}}, "lowest held charges as the Fermi level rises through the gap of amorphous Al₂O₃": {"HSE06": ["+1", "−1"], "HISS": ["+1", "−1"], "TASK": ["+1", "−1"], "r²SCAN": ["+1", "−1"]}, "charge_transition_levels": [{"charges": "+1/0", "eV": {"HSE06": 4.68, "HISS": 5.45, "TASK": 3.95, "r²SCAN": 3.69}, "against amorphous Al₂O₃": {"in the gap": ["HSE06", "HISS", "TASK", "r²SCAN"]}, "in_HSE06": {"both_charges_can_be_the_lowest": false, "note": "The two charges differ in their bonds, so the distortion and any relaxation energy include that rebonding, which may have a barrier.", "from the edges of amorphous Al₂O₃, eV": {"over_valence": 4.68, "under_conduction": 0.75}, "from the edges of amorphous SiO₂, eV": {"over_valence": 5.2, "under_conduction": 2.27}, "at the fixed atoms of charge 0": {"vertical_level_eV": 1.01, "relaxation_energy_eV": 3.67}, "eV in a cell of twice the area": 4.1}}, {"charges": "+1/−1", "eV": {"HSE06": 4.12, "HISS": 4.82, "TASK": 3.55, "r²SCAN": 3.16}, "against amorphous Al₂O₃": {"in the gap": ["HSE06", "HISS", "TASK", "r²SCAN"]}, "in_HSE06": {"both_charges_can_be_the_lowest": true, "note": "The two charges differ in their bonds, so the distortion and any relaxation energy include that rebonding, which may have a barrier.", "from the edges of amorphous Al₂O₃, eV": {"over_valence": 4.12, "under_conduction": 1.32}, "from the edges of amorphous SiO₂, eV": {"over_valence": 4.63, "under_conduction": 2.84}, "eV in a cell of twice the area": 3.89}}, {"charges": "0/−1", "eV": {"HSE06": 3.55, "HISS": 4.18, "TASK": 3.15, "r²SCAN": 2.63}, "against amorphous Al₂O₃": {"in the gap": ["HSE06", "HISS", "TASK", "r²SCAN"]}, "in_HSE06": {"both_charges_can_be_the_lowest": false, "mass_weighted_distortion_angstrom_root_u": 10.3, "note": "The two charges differ in their bonds, so the distortion and any relaxation energy include that rebonding, which may have a barrier.", "from the edges of amorphous Al₂O₃, eV": {"over_valence": 3.55, "under_conduction": 1.89}, "from the edges of amorphous SiO₂, eV": {"over_valence": 4.06, "under_conduction": 3.41}, "at the fixed atoms of charge −1": {"vertical_level_eV": 1.04, "relaxation_energy_eV": 2.51}, "eV in a cell of twice the area": 3.68}}], "U = E(q+1) + E(q−1) − 2E(q), in eV, by q": {"0": {"HSE06": -1.14, "HISS": -1.27, "TASK": -0.8, "r²SCAN": -1.06}}, "charge_states": [{"charge": "+1", "formation_energy_eV": {"HSE06": -3.0, "HISS": -3.7, "r²SCAN": -1.99}, "in_HSE06": {"net_spin_moment_mu_B": 0, "atoms": [{"atom": "H236", "bonds_angstrom": {"O170": 0.967}, "iao_charge": 0.41}, {"atom": "Al6", "bonds_angstrom": {"O110": 1.713, "O94": 1.798, "O98": 1.803, "O86": 1.898}, "bond_angles_degrees": [83.3, 92.8, 94.8, 98.3, 153.9, 157.8], "iao_charge": 1.42, "iao_charge_in_the_clean_stack": 1.34}, {"atom": "O206", "bonds_angstrom": {"Si133": 1.6, "Si131": 1.637}, "bond_angles_degrees": [153.2], "iao_charge": -0.92, "iao_charge_in_the_clean_stack": -0.91}, {"atom": "Al39", "bonds_angstrom": {"O196": 1.688, "O94": 1.73, "O122": 1.739, "O213": 1.812}, "bond_angles_degrees": [86.3, 106.9, 109.1, 110.0, 111.4, 130.4], "iao_charge": 1.39, "iao_charge_in_the_clean_stack": 1.32}, {"atom": "Si131", "bonds_angstrom": {"O171": 1.603, "O222": 1.611, "O206": 1.637, "O80": 1.641}, "bond_angles_degrees": [104.5, 108.6, 109.2, 109.8, 112.2, 112.2], "iao_charge": 1.83, "iao_charge_in_the_clean_stack": 1.83}, {"atom": "O170", "bonds_angstrom": {"H236": 0.967, "Si133": 1.595}, "bond_angles_degrees": [121.7], "iao_charge": -0.85, "iao_charge_in_the_clean_stack": -0.91}], "new_bonds_angstrom": {"Si131–O206": 1.64, "O170–H236": 0.97}, "broken_bonds_angstrom": {"Al6–O206": 3.72, "Al39–O206": 4.12, "Si131–O170": 3.97}, "largest_move_of_a_host_atom_angstrom": {"within 5 Å": 2.49, "beyond": 0.77}, "included_correction_for_periodic_images_eV": -0.02, "near_atoms_angstrom": {"O211": [0.1, -0.74, 1.28], "O170": [-0.93, 1.58, -0.36], "H236": [-0.19, 1.97, 0.13], "Si158": [0.96, 0.44, 2.02], "O222": [-0.09, -2.22, -0.86], "Si146": [-0.18, -2.27, 0.74], "O206": [-0.15, -0.07, -2.39], "Si133": [-0.83, 1.3, -1.93], "O105": [1.09, 2.06, 1.49], "Si131": [0.02, -1.7, -2.39], "O216": [2.46, -0.11, 1.92], "O109": [-1.62, -2.85, 1.17], "O119": [0.31, 0.66, 3.49], "O195": [-2.33, 1.31, -2.54], "O104": [-0.1, 2.54, -2.69], "O78": [0.78, -3.43, 1.34], "O80": [1.53, -1.96, -2.96], "Si165": [3.7, -0.78, 1.14], "O171": [-1.04, -2.42, -3.35], "O196": [-3.44, -0.87, -4.1], "O110": [1.31, 2.06, -5.1], "Al6": [-0.23, 1.62, -5.71], "Al39": [-3.3, 0.57, -4.96], "O94": [-1.74, 0.66, -5.71], "O86": [-1.1, 3.18, -5.07], "O122": [-4.2, 1.77, -4.09], "O98": [0.31, 0.38, -6.9], "O213": [-4.58, 0.71, -6.24]}}, "change of HSE06's formation energy in a cell of twice the area, eV": 0.13, "higher_forms_without_the_electronic_search": {"r²SCAN": [{"eV_higher": 0.04, "net_spin_moment_mu_B": 0, "new_bonds_angstrom": {"Si131–O206": 1.64, "O170–H236": 0.97}, "broken_bonds_angstrom": {"Al6–O206": 3.56, "Al39–O206": 3.98, "Si131–O170": 3.8}}, {"eV_higher": 0.55, "net_spin_moment_mu_B": 0, "new_bonds_angstrom": {"O170–H236": 1.0}, "broken_bonds_angstrom": {"Al39–O206": 2.98}}, {"eV_higher": 0.61, "net_spin_moment_mu_B": 0, "new_bonds_angstrom": {"O211–H236": 1.0}}, {"eV_higher": 0.66, "net_spin_moment_mu_B": 0, "new_bonds_angstrom": {"O211–H236": 1.03}, "broken_bonds_angstrom": {"Al39–O206": 2.83}}, {"eV_higher": 0.77, "net_spin_moment_mu_B": 0, "new_bonds_angstrom": {"O211–H236": 0.97}}, {"eV_higher": 0.82, "net_spin_moment_mu_B": 0, "new_bonds_angstrom": {"O109–H236": 0.97}}]}}, {"charge": "0", "formation_energy_eV": {"HSE06": 1.69, "HISS": 1.75, "r²SCAN": 1.69}, "in_HSE06": {"net_spin_moment_mu_B": 1, "atoms": [{"atom": "H236", "bonds_angstrom": {"O211": 0.961}, "iao_charge": 0.41}, {"atom": "Si146", "bonds_angstrom": {"O109": 1.613, "O222": 1.62, "O78": 1.625}, "bond_angles_degrees": [103.4, 108.8, 112.3], "iao_charge": 1.41, "iao_charge_in_the_clean_stack": 1.86}, {"atom": "O211", "bonds_angstrom": {"H236": 0.961, "Si158": 1.606}, "bond_angles_degrees": [122.5], "iao_charge": -0.86, "iao_charge_in_the_clean_stack": -0.91}], "new_bonds_angstrom": {"O211–H236": 0.96}, "broken_bonds_angstrom": {"Si146–O211": 4.03}, "largest_move_of_a_host_atom_angstrom": {"within 5 Å": 1.48, "beyond": 0.33}, "hirshfeld_spins": {"Si146": 0.69}, "hyperfine_couplings_MHz": [{"atom": "Si146", "isotope": "Si-29", "isotropic": -1100.3, "principal_values": [-1216.1, -1042.6, -1042.2]}, {"atom": "O109", "isotope": "O-17", "isotropic": -87.1, "principal_values": [-104.1, -79.2, -78.1]}, {"atom": "O222", "isotope": "O-17", "isotropic": -72.6, "principal_values": [-96.6, -61.2, -59.8]}, {"atom": "O78", "isotope": "O-17", "isotropic": -40.1, "principal_values": [-66.7, -27.3, -26.3]}], "localised_orbitals": [{"eV": 2.46, "spin": "up", "filling": 1.0, "share_on_the_near_atoms": 0.93, "largest_shares": {"Si146": 0.64, "O78": 0.1, "O222": 0.1}}], "included_correction_for_periodic_images_eV": 0.0, "near_atoms_angstrom": {"H236": [0.0, 0.0, 0.0], "O211": [-0.16, 0.31, 0.89], "O170": [-0.18, -0.19, -1.96], "Si158": [1.03, 0.73, 1.89], "O222": [-0.14, -2.49, -0.88], "O216": [2.28, -0.27, 1.79], "Si131": [-0.01, -1.79, -2.34], "Si133": [-0.95, 1.07, -2.6], "O105": [1.56, 2.26, 1.61], "O195": [-2.39, 1.34, -1.93], "O119": [0.37, 0.75, 3.39], "O104": [-0.17, 2.5, -2.6], "Si146": [-0.47, -3.65, 0.2], "O80": [1.5, -1.93, -2.95], "Si165": [3.65, -0.78, 1.11], "O78": [0.67, -3.62, 1.36], "O109": [-1.83, -3.36, 1.01]}}, "change of HSE06's formation energy in a cell of twice the area, eV": -0.46, "higher_forms_without_the_electronic_search": {"r²SCAN": [{"eV_higher": 0.08, "net_spin_moment_mu_B": 1, "new_bonds_angstrom": {"O211–H236": 0.97}, "broken_bonds_angstrom": {"Si146–O211": 3.35}}, {"eV_higher": 0.19, "net_spin_moment_mu_B": 1, "new_bonds_angstrom": {"O211–H236": 0.96}, "broken_bonds_angstrom": {"Si146–O211": 3.95}}, {"eV_higher": 0.56, "net_spin_moment_mu_B": 1}]}}, {"charge": "−1", "formation_energy_eV": {"HSE06": 5.24, "HISS": 5.93, "r²SCAN": 4.32}, "in_HSE06": {"net_spin_moment_mu_B": 0, "atoms": [{"atom": "H236", "bonds_angstrom": {"Si158": 1.48}, "iao_charge": -0.22}], "new_bonds_angstrom": {"Si158–H236": 1.48}, "largest_move_of_a_host_atom_angstrom": {"within 5 Å": 0.47, "beyond": 0.22}, "localised_orbitals": [{"eV": 0.91, "spin": "both", "filling": 1.0, "share_on_the_near_atoms": 0.92, "largest_shares": {"O105": 0.42, "O211": 0.22, "O88": 0.12}}, {"eV": 1.28, "spin": "both", "filling": 1.0, "share_on_the_near_atoms": 0.92, "largest_shares": {"O105": 0.33, "O119": 0.27, "O211": 0.22}}, {"eV": 1.41, "spin": "both", "filling": 1.0, "share_on_the_near_atoms": 0.87, "largest_shares": {"O211": 0.36, "O216": 0.25, "O105": 0.16}}, {"eV": 2.24, "spin": "both", "filling": 1.0, "share_on_the_near_atoms": 0.95, "largest_shares": {"H236": 0.33, "O105": 0.28, "O211": 0.22}}], "included_correction_for_periodic_images_eV": 0.23, "near_atoms_angstrom": {"H236": [-0.04, 0.96, 0.47], "O211": [-0.06, -1.1, 1.45], "Si158": [0.73, 0.48, 1.65], "O170": [-0.15, -0.18, -1.99], "Si146": [-0.26, -2.5, 0.78], "O222": [-0.09, -2.51, -0.84], "O216": [2.24, -0.21, 1.64], "Si131": [0.02, -1.79, -2.27], "Si133": [-0.92, 1.08, -2.58], "O105": [1.5, 2.14, 1.65], "O119": [0.12, 0.66, 3.21], "O195": [-2.35, 1.38, -1.92], "O104": [-0.14, 2.52, -2.61], "O109": [-1.73, -3.15, 1.11], "Si165": [3.59, -0.78, 1.06], "O80": [1.53, -1.94, -2.93], "O78": [0.7, -3.66, 1.36]}}, "change of HSE06's formation energy in a cell of twice the area, eV": -0.33, "higher_forms_without_the_electronic_search": {"HSE06": [{"eV_higher": 0.17, "net_spin_moment_mu_B": 0, "new_bonds_angstrom": {"Al39–O195": 1.99, "Si133–H236": 1.49}, "broken_bonds_angstrom": {"Al39–O213": 3.19}}], "r²SCAN": [{"eV_higher": 0.19, "net_spin_moment_mu_B": 0, "new_bonds_angstrom": {"Al39–O195": 2.0, "Si133–H236": 1.49}, "broken_bonds_angstrom": {"Al39–O213": 3.19}}, {"eV_higher": 0.72, "net_spin_moment_mu_B": 0, "new_bonds_angstrom": {"Si152–O211": 1.82, "Si158–H236": 1.46}, "broken_bonds_angstrom": {"Si158–O211": 3.48}}, {"eV_higher": 1.06, "net_spin_moment_mu_B": 0, "new_bonds_angstrom": {"Si146–H236": 1.48}}, {"eV_higher": 1.17, "net_spin_moment_mu_B": 0, "new_bonds_angstrom": {"Si146–H236": 1.5}}, {"eV_higher": 1.45, "net_spin_moment_mu_B": 0, "new_bonds_angstrom": {"O211–H236": 1.05}, "broken_bonds_angstrom": {"Si146–O211": 3.09}}, {"eV_higher": 1.52, "net_spin_moment_mu_B": 0, "new_bonds_angstrom": {"O211–H236": 1.05}, "broken_bonds_angstrom": {"Si158–O211": 2.98}}, {"eV_higher": 1.64, "net_spin_moment_mu_B": 0, "new_bonds_angstrom": {"O211–H236": 0.97}, "broken_bonds_angstrom": {"Si146–O211": 4.19}}]}}], "agreement_of_the_functionals": {"formation_energies_of_one_sign": "3 of 3"}, "run_times": ["r²SCAN relaxation in our DFT code, 36 runs (235 to 236 atoms): 40 to 731 s each on 16 vCPUs (AMD EPYC, AMD EPYC 9755, Intel Xeon, Intel Xeon 6975P-C).", "search of the defect's forms with the learned potential PET-MAD, 2 runs (236 atoms): 377 to 549 s each on 16 vCPUs (AMD EPYC).", "r²SCAN single point with a search for lower states in our DFT code, 4 runs (235 to 236 atoms): 67 to 309 s each on 16 vCPUs (AMD EPYC, AMD EPYC 9755, Intel Xeon).", "r²SCAN rough single points on the proposed forms in our DFT code, 7 runs (236 atoms): 39 to 135 s each on 16 vCPUs (AMD EPYC, Intel Xeon).", "relaxations with a learned potential, and not DFT, 6 runs (236 atoms): 9 to 23 s each on one shared H100.", "HSE06 relaxation in our DFT code, 2 runs (235 to 470 atoms): 16 to 18 s each on one H200.", "HSE06 single point with a search for lower states in our DFT code (235 atoms): 25 s on one H200.", "HSE06 relaxation in our DFT code, 4 runs (236 atoms): 189 to 941 s each on 16 vCPUs (AMD EPYC, Intel Xeon).", "HSE06 single point with a search for lower states in our DFT code, 6 runs (236 atoms): 821 to 3,350 s each on 16 vCPUs (AMD EPYC, Intel Xeon).", "HISS single point with a search for lower states in our DFT code, 3 runs (236 atoms): 722 to 817 s each on 16 vCPUs (AMD EPYC, Intel Xeon).", "HISS single point with a search for lower states in our DFT code (235 atoms): 36 s on one H200.", "TASK single point with a search for lower states in our DFT code, 4 runs (235 to 236 atoms): 71 to 345 s each on 16 vCPUs (AMD EPYC, Intel Xeon).", "HSE06 relaxation in our DFT code, 2 runs (471 atoms): 609 to 2,528 s each on 32 vCPUs (AMD EPYC, Intel Xeon).", "HSE06 relaxation in our DFT code (471 atoms): 68 s on one H100."]}